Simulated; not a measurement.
{"formula": "K2WBr4F2", "space_group": "C2/m", "property": "magnetic ordering temperature, exchange couplings and magnons", "method": {"name": "r²SCAN+U+rVV10 (U = 3 eV on W) fit to collinear orders' energies, with a classical Monte Carlo", "program": "The DFT code and UppASD 6.0.2", "known_error": "On oxides and fluorides with a U it was mostly too low, and came within a quarter of the measured ordering temperature for 7 of 9 in our first test but only 1 of 11 in a second, where it gave 0.1 to 2 times the measured one, and it was far too high for a ferromagnetic iodide."}, "notes": ["The couplings are from the energies of collinear orders, with the relaxed crystal held. 16 runs were made, in cells of up to 36 atoms. The k-meshes have 12 to 24 points.", "The Curie–Weiss temperature is much rougher than an ordering temperature, and can have the wrong sign where couplings compete.", "A coupling's neighbours are the number of such pairs that an atom of its first site has, on average.", "With the same couplings, quantum spins S would have mean-field and Curie–Weiss temperatures (S + 1)/S times as large as these classical ones.", "With a U the couplings and magnons may still be too strong. Classical spins order too low, which can hide that in the temperature.", "The values leave out spin–orbit coupling.", "The remaining notes are on the crystal's structure and ground state.", "The magnetic orders were compared without spin–orbit coupling, which is strong on W, and can change which is lowest.", "r²SCAN+U+rVV10 can choose the wrong magnetic order, or give one to a crystal that really has none."], "caution": "Some of these results are doubtful; see the notes after them.", "values": {"neel_temperature_K": 5.1, "mean_field_temperature_K": 13, "curie_weiss_temperature_K": -13, "model_keeps_the_order": true, "magnon_bandwidth_meV": 3.4, "fastest_magnon_speed_km_per_s": 3.2, "mean_spins_with_what_they_induce_μB": {"W": 2.0}, "chief_couplings": [{"pair": "W–W", "distance_Å": 6.85, "neighbours": 4, "spins": "half opposed", "J_meV": 0.01}, {"pair": "W–W", "distance_Å": 7.24, "neighbours": 2, "spins": "opposed", "J_meV": -0.47}, {"pair": "W–W", "distance_Å": 7.35, "neighbours": 2, "spins": "opposed", "J_meV": -1.23}]}, "structure": {"cell": {"a": 11.559, "b": 7.354, "c": 7.235, "beta": 129.29}, "sites": [["K", "4i", 0.2534, 0, 0.6965], ["W", "2a", 0, 0, 0], ["Br", "8j", 0.0362, 0.2465, 0.7894], ["F", "4i", 0.2107, 0, 0.2761]], "relaxed_in": "r²SCAN+U+rVV10 (U = 3 eV on W)", "starting_structure": "a calculated one from the Alexandria database"}, "ground_state": {"method": "r²SCAN+U+rVV10", "program": "dft", "energy_above_hull_meV_per_atom": 11, "magnetic_order": "antiferromagnetic"}, "notes_on_the_results": {"notes": ["They are fitted to E = −Σ J e·e over pairs of unit vectors, so a positive J favours parallel spins. There are 5 couplings, out to 8.9 Å, which take in those of longer bonds. Of the couplings, 2 are too small to tell from none, and taken as none. The fit misses the energies by 0.01 meV per spin, where those energies span 3.4 meV per spin.", "All of one atom's couplings add up to: W +3.41 meV. In such a sum each counts as positive where it favours this order. In the model, parallel spins lie 3.4 meV per spin above this order, with the structure held.", "In the model this order is stable against every small turn, so no spiral, canting or other order lies lower.", "In one direction its order has next to no stiffness, since its layers or chains are hardly coupled or since couplings cancel, and a lone layer or chain of such spins never quite orders. So the Monte Carlo's figure is only an estimate: the temperature at which the order spreads across the finite sample that was simulated, or across one of its layers. Whether and where the real crystal orders would depend on its anisotropy and on quantum fluctuations, which are left out.", "The magnons are from linear spin-wave theory without anisotropy. The long waves' speed in the slowest direction couldn't be settled.", "The remaining notes are on the crystal's structure and ground state.", "The crystal's relaxation moved far from the starting structure.", "The lowest calculated mixture of competing phases rests on the fitted energy of W, with which that metal's compounds are usually off by 0.1 eV for each of its atoms, and seldom by over 0.3. Alloys and other metal-rich compounds of W are left out in r²SCAN+U+rVV10, and one of them might lower the mixture.", "The gap in r²SCAN+U+rVV10 may be too narrow, but a U on Mo or W can also open a gap in a crystal that is really a metal."]}, "run_times": {"this_property": ["r²SCAN+U+rVV10 single point, 16 runs (spin-polarised): from 10 s (18 atoms, 24 k-points) to 54 s (36 atoms, 12 k-points) on 16 vCPUs, summing to 6.8 min.", "UppASD, classical Heisenberg Monte Carlo temperature scan with the model's ground state and spin waves (2 spins and 8 couplings per cell, supercells of some thousands of spins): 27 s on 16 vCPUs (AMD EPYC).", "Together these used 1.9 vCPU-hours."]}}